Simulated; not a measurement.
{"material": "amorphous Ti₁O₁.₂₂N₀.₅₂ on GaN", "family": "amorphous insulators on GaN and silicon carbide", "design": {"channel": "GaN", "host": "Ti", "guest": null, "share": 0.1, "nitrogen": 0.3}, "what": "one cell of amorphous Ti₁O₁.₂₂N₀.₅₂", "formula": "Ti39N20O48", "method": "Quenched from the melt with the learned potential PET-MAD, which also gave the vibrations, and relaxed with its cell in r²SCAN (our DFT code). The gap with vibrations is from one snapshot, so its difference from the gap at rest is noisy. A gap is at Γ. It passes over one filled level for every 20 anions, and up to as many empty ones that are spread over fewer than ten atoms. Our DFT code is version 0.2.0, and VASP is version 6.6.1, in our patched build r10. PET-MAD gives forces in two ways, as the gradient of its energy and by a quicker direct prediction, which needn't agree with it. This cell was quenched with the gradient, and the glasses in the method's own check against measurements with the direct forces. The optical permittivity is from r²SCAN in VASP.", "check_against_measurements": {"summary": "Barriers for holes were compared with 18 photoemission values from three groups, mostly of simple oxides on GaN. A change of insulator within one group's values was 0.63 eV off, against 1.03 eV for predicting no change, but among the metal oxides alone it was hardly better than predicting no change. Barriers for electrons failed the same check (1.6 eV off, no better than no change), and oxynitrides, the interface's own dipole and the other properties are unchecked.", "properties": {"barrier for holes": {"bar": "missed, with an error in a change of 0.63 eV, where 0.5 was allowed and predicting no change gives 1.03", "least_change_taken_as_resolved": "0.65 eV"}}, "failed": {"barrier for electrons": "an error in a change of 1.63 eV, against a bar of 0.50 and 1.60 for predicting no change"}}, "known_limit": "Against 12 measured cases on GaN and SiC, ten of this method's conduction edges were within about 0.8 eV, as often high as low. MgO's was about 3 eV too low, and that of an oxide of Al and Ti 1.5 eV too high. So a change in the barrier for electrons between insulators was no better than predicting none.", "caveats": ["By our own rule, a cell is partly crystallised if its cations' strongest Bragg peak is over half a perfect crystal's. Glassy ones have 0.15 to 0.4 of it, and some lie between.", "The hybrid's gaps of these glasses can miss those of real films by about 2 eV either way. Silica's is 9.9 eV against a measured 8.9 (Afanas'ev and Stesmans, 2000), and MgO's barriers on GaN are 2.3 eV for holes and 0.1 for electrons, against a measured 1.2 and 2.8 (Supardan and colleagues, 2019)."], "quench_ps": 14.4, "partly_crystallised": false, "density_g_cm3": 3.686, "optical_permittivity_zz": 6.63, "gap_ev": {"r2scan": 2.559, "hse06": 3.519, "dielectric_dependent_pbe0": 3.449, "dielectric_dependent_pbe0_with_vibrations": 3.082}, "cations": {"Ti": {"anions_around": 5.436, "median_bond_angstrom": 1.96}}, "largest_force_left_ev_angstrom": 0.047, "structure_from_learned_potential": {"lattice_angstrom": [[10.94, 0.0, 0.0], [0.0, 10.94, 0.0], [0.0, 0.0, 10.94]], "sites_fractional": [["Ti", 0.7612, 0.0364, 0.5796], ["Ti", 0.3506, 0.309, 0.3732], ["Ti", 0.5847, 0.8896, 0.9804], ["Ti", 0.6661, 0.264, 0.3323], ["N", 0.5683, 0.4805, 0.5192], ["Ti", 0.3905, 0.7524, 0.1307], ["O", 0.483, 0.4639, 0.0076], ["Ti", 0.3466, 0.2071, 0.6904], ["N", 0.8636, 0.1054, 0.0069], ["O", 0.3654, 0.6916, 0.7515], ["O", 0.0007, 0.8339, 0.5608], ["Ti", 0.1821, 0.4264, 0.5855], ["O", 0.57, 0.914, 0.3426], ["Ti", 0.1407, 0.793, 0.9421], ["N", 0.9803, 0.8652, 0.9643], ["O", 0.2534, 0.4878, 0.9021], ["O", 0.7359, 0.8099, 0.9355], ["O", 0.7837, 0.8932, 0.4392], ["N", 0.0381, 0.9998, 0.7618], ["Ti", 0.3968, 0.5984, 0.8888], ["O", 0.3173, 0.5362, 0.5956], ["Ti", 0.2507, 0.0184, 0.283], ["N", 0.2775, 0.6882, 0.0199], ["N", 0.2714, 0.2109, 0.9512], ["O", 0.4551, 0.2823, 0.7918], ["Ti", 0.2203, 0.6838, 0.6381], ["Ti", 0.9751, 0.8425, 0.7246], ["Ti", 0.3174, 0.8116, 0.4344], ["O", 0.6882, 0.6639, 0.3785], ["Ti", 0.1666, 0.3252, 0.8909], ["Ti", 0.1671, 0.5465, 0.0484], ["N", 0.8772, 0.6929, 0.7953], ["N", 0.0925, 0.5626, 0.6488], ["N", 0.581, 0.9424, 0.5769], ["N", 0.6838, 0.1114, 0.4285], ["O", 0.9286, 0.5, 0.3313], ["Ti", 0.9642, 0.354, 0.4174], ["O", 0.6738, 0.2743, 0.9648], ["O", 0.6399, 0.4395, 0.261], ["Ti", 0.5412, 0.5417, 0.3478], ["Ti", 0.9426, 0.5481, 0.7232], ["O", 0.5017, 0.6464, 0.2087], ["N", 0.3654, 0.0466, 0.7786], ["O", 0.426, 0.8925, 0.0439], ["Ti", 0.6264, 0.5778, 0.0699], ["Ti", 0.8267, 0.6326, 0.2853], ["O", 0.6705, 0.9582, 0.1195], ["Ti", 0.9252, 0.1286, 0.1807], ["O", 0.2159, 0.95, 0.9269], ["N", 0.5513, 0.0566, 0.9345], ["Ti", 0.6217, 0.8063, 0.4738], ["O", 0.3236, 0.0756, 0.1336], ["O", 0.8367, 0.5272, 0.5942], ["O", 0.46, 0.7185, 0.4635], ["O", 0.279, 0.8597, 0.5982], ["Ti", 0.5544, 0.3865, 0.8792], ["Ti", 0.0138, 0.0462, 0.942], ["O", 0.9716, 0.2462, 0.2979], ["O", 0.115, 0.9589, 0.3546], ["O", 0.3921, 0.4592, 0.3271], ["N", 0.5171, 0.5224, 0.779], ["O", 0.8028, 0.8964, 0.693], ["O", 0.6315, 0.7038, 0.6301], ["Ti", 0.8787, 0.724, 0.9769], ["O", 0.238, 0.2115, 0.2896], ["Ti", 0.4866, 0.5918, 0.6304], ["Ti", 0.9687, 0.8771, 0.3994], ["N", 0.7163, 0.502, 0.9408], ["O", 0.0235, 0.3126, 0.5757], ["O", 0.783, 0.3319, 0.4518], ["O", 0.3141, 0.3005, 0.5317], ["O", 0.3514, 0.0081, 0.4118], ["Ti", 0.5432, 0.0299, 0.7411], ["O", 0.5268, 0.6955, 0.986], ["Ti", 0.5166, 0.0542, 0.4611], ["Ti", 0.2033, 0.2127, 0.1149], ["O", 0.036, 0.2096, 0.8444], ["Ti", 0.3678, 0.052, 0.9615], ["N", 0.7809, 0.6529, 0.1232], ["Ti", 0.0929, 0.6007, 0.3515], ["O", 0.1288, 0.3691, 0.0625], ["N", 0.2013, 0.6943, 0.452], ["N", 0.9666, 0.7311, 0.3194], ["O", 0.9152, 0.0978, 0.5738], ["Ti", 0.7158, 0.7765, 0.7605], ["O", 0.3071, 0.8413, 0.2541], ["O", 0.0403, 0.6361, 0.9945], ["Ti", 0.2175, 0.9554, 0.7332], ["O", 0.1728, 0.5765, 0.2136], ["O", 0.4965, 0.2253, 0.349], ["O", 0.2104, 0.3243, 0.7248], ["N", 0.7329, 0.1723, 0.2061], ["Ti", 0.6978, 0.122, 0.0378], ["O", 0.6918, 0.1102, 0.7103], ["N", 0.0799, 0.0996, 0.1043], ["Ti", 0.7163, 0.9968, 0.2904], ["O", 0.8911, 0.9885, 0.2655], ["O", 0.5679, 0.8673, 0.8025], ["Ti", 0.7136, 0.4202, 0.5835], ["O", 0.1301, 0.4361, 0.4182], ["O", 0.7167, 0.3593, 0.7425], ["N", 0.1384, 0.7794, 0.7737], ["Ti", 0.042, 0.1582, 0.674], ["O", 0.9568, 0.4328, 0.8447], ["O", 0.4765, 0.1455, 0.5985], ["Ti", 0.8012, 0.3723, 0.8895], ["O", 0.1949, 0.103, 0.6306]]}, "structure_after_r2scan": {"lattice_angstrom": [[10.883, -0.089, -0.114], [-0.089, 11.129, 0.01], [-0.114, 0.01, 10.843]], "sites_fractional": [["Ti", 0.7626, 0.0329, 0.5833], ["Ti", 0.3602, 0.3097, 0.3741], ["Ti", 0.5838, 0.8846, 0.9763], ["Ti", 0.6746, 0.245, 0.3407], ["N", 0.5692, 0.4884, 0.5155], ["Ti", 0.3893, 0.7563, 0.1278], ["O", 0.4813, 0.4649, 0.0066], ["Ti", 0.3474, 0.207, 0.6888], ["N", 0.8682, 0.1013, 0.0076], ["O", 0.3659, 0.6868, 0.7513], ["O", 0.0004, 0.8331, 0.5616], ["Ti", 0.1843, 0.4266, 0.5877], ["O", 0.5661, 0.9163, 0.3401], ["Ti", 0.1442, 0.7951, 0.9439], ["N", 0.9833, 0.8655, 0.9724], ["O", 0.2528, 0.4882, 0.9046], ["O", 0.7343, 0.8059, 0.9349], ["O", 0.7818, 0.893, 0.4394], ["N", 0.0377, 0.9996, 0.7634], ["Ti", 0.4003, 0.5953, 0.8941], ["O", 0.3161, 0.5389, 0.5892], ["Ti", 0.247, 0.0117, 0.2756], ["N", 0.2746, 0.6866, 0.0185], ["N", 0.2757, 0.2119, 0.9533], ["O", 0.4594, 0.2781, 0.7921], ["Ti", 0.2207, 0.6845, 0.6407], ["Ti", 0.9737, 0.843, 0.7232], ["Ti", 0.311, 0.8133, 0.433], ["O", 0.6857, 0.6722, 0.3812], ["Ti", 0.1695, 0.3239, 0.8925], ["Ti", 0.1634, 0.5466, 0.0457], ["N", 0.876, 0.6955, 0.7948], ["N", 0.0968, 0.5603, 0.6551], ["N", 0.5786, 0.942, 0.5761], ["N", 0.6874, 0.1056, 0.4297], ["O", 0.9238, 0.4991, 0.3324], ["Ti", 0.9653, 0.3549, 0.4174], ["O", 0.6768, 0.2684, 0.9606], ["O", 0.649, 0.4795, 0.2393], ["Ti", 0.5393, 0.5516, 0.3431], ["Ti", 0.9441, 0.5519, 0.7271], ["O", 0.4953, 0.6562, 0.2122], ["N", 0.3645, 0.0455, 0.7793], ["O", 0.424, 0.8933, 0.038], ["Ti", 0.6314, 0.5733, 0.0812], ["Ti", 0.8189, 0.6271, 0.2879], ["O", 0.6734, 0.9524, 0.1172], ["Ti", 0.9286, 0.1251, 0.1829], ["O", 0.2121, 0.9533, 0.9301], ["N", 0.5521, 0.0542, 0.9343], ["Ti", 0.6168, 0.8067, 0.4719], ["O", 0.327, 0.0769, 0.1354], ["O", 0.839, 0.5303, 0.5934], ["O", 0.4555, 0.7226, 0.4598], ["O", 0.2779, 0.86, 0.5981], ["Ti", 0.5547, 0.3876, 0.8809], ["Ti", 0.0185, 0.0409, 0.944], ["O", 0.9697, 0.2458, 0.2992], ["O", 0.114, 0.9498, 0.3538], ["O", 0.3977, 0.456, 0.3184], ["N", 0.5163, 0.5214, 0.7797], ["O", 0.8035, 0.8967, 0.6959], ["O", 0.628, 0.7071, 0.6296], ["Ti", 0.8808, 0.7264, 0.9801], ["O", 0.2445, 0.217, 0.29], ["Ti", 0.4836, 0.5923, 0.6315], ["Ti", 0.9643, 0.8729, 0.3974], ["N", 0.7168, 0.4959, 0.9506], ["O", 0.024, 0.3117, 0.5764], ["O", 0.7808, 0.3344, 0.4515], ["O", 0.3182, 0.3057, 0.5328], ["O", 0.3489, 0.0075, 0.4085], ["Ti", 0.5419, 0.0299, 0.7386], ["O", 0.5232, 0.6961, 0.9901], ["Ti", 0.514, 0.051, 0.4588], ["Ti", 0.2067, 0.2139, 0.1179], ["O", 0.0376, 0.2092, 0.8449], ["Ti", 0.3705, 0.0538, 0.9625], ["N", 0.783, 0.6592, 0.1224], ["Ti", 0.0875, 0.6001, 0.3512], ["O", 0.1319, 0.3655, 0.0632], ["N", 0.1968, 0.6952, 0.4511], ["N", 0.9594, 0.7272, 0.3215], ["O", 0.9156, 0.0971, 0.5743], ["Ti", 0.7143, 0.7765, 0.761], ["O", 0.3029, 0.8436, 0.2493], ["O", 0.0381, 0.6377, 0.9894], ["Ti", 0.2171, 0.9573, 0.7304], ["O", 0.1641, 0.5768, 0.2115], ["O", 0.5037, 0.2255, 0.3507], ["O", 0.2153, 0.3237, 0.726], ["N", 0.732, 0.1626, 0.2037], ["Ti", 0.7005, 0.1186, 0.0335], ["O", 0.6933, 0.1076, 0.7115], ["N", 0.0845, 0.0962, 0.1125], ["Ti", 0.7163, 0.9911, 0.2852], ["O", 0.8914, 0.9855, 0.2656], ["O", 0.5669, 0.869, 0.8007], ["Ti", 0.7129, 0.4251, 0.5818], ["O", 0.1257, 0.4395, 0.4198], ["O", 0.7127, 0.3647, 0.7416], ["N", 0.1396, 0.7819, 0.7746], ["Ti", 0.0426, 0.1586, 0.6764], ["O", 0.9556, 0.4338, 0.8449], ["O", 0.4746, 0.1408, 0.5968], ["Ti", 0.8002, 0.3728, 0.8903], ["O", 0.1945, 0.1047, 0.631]]}, "run_times": ["r²SCAN and HSE06 on the channel's crystal in our DFT code (4 atoms): 11 s on 16 vCPUs (Intel Xeon).", "melt and quench of the insulator on the channel with PET-MAD, 10 runs (291 atoms): 751 to 1,972 s each on 16 vCPUs (AMD EPYC, Intel Xeon).", "r²SCAN relaxation of the stack in our DFT code, 10 runs (381 atoms): 341 to 791 s each on 16 vCPUs (AMD EPYC).", "melt, quench and vibrations of the glass with PET-MAD, on its energy's gradient, 6 runs (107 atoms): 3,206 to 3,387 s each on 4 vCPUs (AMD EPYC).", "r²SCAN relaxation of the glass in our DFT code, 6 runs (107 atoms): 161 to 536 s each on 16 vCPUs (AMD EPYC, Intel Xeon).", "levels of the glass in our DFT code, once with HSE06 and twice with dielectric-dependent PBE0, 6 runs (107 atoms): 303 to 820 s each on 16 vCPUs (AMD EPYC, Intel Xeon)."]}